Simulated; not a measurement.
{"material": "amorphous Zr₀.₇Si₀.₃O₂ on GaN", "family": "amorphous insulators on GaN and silicon carbide", "design": {"channel": "GaN", "host": "Zr", "guest": "Si", "share": 0.3, "nitrogen": 0}, "what": "one periodic stack of amorphous Zr₀.₇Si₀.₃O₂ and GaN(0001), with two interfaces", "formula": "Ga120Zr26H18N120O83Si11", "method": "Quenched from the melt with the learned potential PET-MAD, and partly relaxed in r²SCAN with the channel's inner planes held. The barriers use this stack's line-up, HSE06 edges for the channel, and dielectric-dependent PBE0 edges for the vibrating glass. The channel is two mirrored halves, whose backs are capped with hydrogen and face each other across a gap.", "check_against_measurements": {"summary": "Barriers for holes were compared with 18 photoemission values from three groups, mostly of simple oxides on GaN. A change of insulator within one group's values was 0.63 eV off, against 1.03 eV for predicting no change, but among the metal oxides alone it was hardly better than predicting no change. Barriers for electrons failed the same check (1.6 eV off, no better than no change), and oxynitrides, the interface's own dipole and the other properties are unchecked.", "properties": {"barrier for holes": {"bar": "missed, with an error in a change of 0.63 eV, where 0.5 was allowed and predicting no change gives 1.03", "least_change_taken_as_resolved": "0.65 eV"}}, "failed": {"barrier for electrons": "an error in a change of 1.63 eV, against a bar of 0.50 and 1.60 for predicting no change"}}, "known_limit": "Against 12 measured cases on GaN and SiC, ten of this method's conduction edges were within about 0.8 eV, as often high as low. MgO's was about 3 eV too low, and that of an oxide of Al and Ti 1.5 eV too high. So a change in the barrier for electrons between insulators was no better than predicting none.", "caveats": ["By our own rule, a cell is partly crystallised if its cations' strongest Bragg peak is over half a perfect crystal's. Glassy ones have 0.15 to 0.4 of it, and some lie between.", "The hybrid's gaps of these glasses can miss those of real films by about 2 eV either way. Silica's is 9.9 eV against a measured 8.9 (Afanas'ev and Stesmans, 2000), and MgO's barriers on GaN are 2.3 eV for holes and 0.1 for electrons, against a measured 1.2 and 2.8 (Supardan and colleagues, 2019)."], "against_photoemission": "This very pair wasn't compared. In the check's ZrO₂ on GaN, the insulator's conduction edge over the channel's valence edge is 0.32 eV below one group's measured value, and the barrier for holes is 0.75 eV above one group's measured value. This design may miss by another amount.", "quench_ps": 13.8, "partly_crystallised": false, "strongest_bragg_peak_of_the_cations": 0.317, "barriers_ev": {"electrons": 1.799, "holes": 1.269}, "r2scan_gap_at_one_k_point_ev": 2.415, "largest_force_left_ev_angstrom": 0.177, "structure_from_learned_potential": {"lattice_angstrom": [[9.567, 5.524, 0.0], [-9.567, 5.524, 0.0], [0.0, 0.0, 46.612]], "sites_fractional": [["Ga", 0.9961, 0.5022, 0.6017], ["Ga", 0.1624, 0.8361, 0.5956], ["Ga", 0.9959, 0.0023, 0.6023], ["Ga", 0.168, 0.337, 0.6035], ["Ga", 0.3269, 0.6719, 0.6026], ["Ga", 0.3262, 0.1603, 0.6042], ["Ga", 0.4985, 0.506, 0.6022], ["Ga", 0.6651, 0.8343, 0.5999], ["Ga", 0.4985, 0.002, 0.6021], ["Ga", 0.6579, 0.3324, 0.6043], ["Ga", 0.8313, 0.6678, 0.5999], ["Ga", 0.832, 0.1675, 0.601], ["N", 0.1614, 0.6662, 0.586], ["N", 0.3346, 0.0031, 0.5872], ["N", 0.1654, 0.1691, 0.5893], ["N", 0.3299, 0.5047, 0.5893], ["N", 0.4966, 0.8341, 0.5884], ["N", 0.4911, 0.333, 0.5898], ["N", 0.6631, 0.6671, 0.5869], ["N", 0.832, 0.0016, 0.5873], ["N", 0.6661, 0.1707, 0.5886], ["N", 0.8261, 0.4961, 0.5888], ["N", 0.994, 0.8377, 0.5864], ["N", 0.0005, 0.3357, 0.5893], ["Ga", 0.1663, 0.6655, 0.5452], ["Ga", 0.335, 0.0019, 0.5457], ["Ga", 0.1671, 0.1672, 0.547], ["Ga", 0.3328, 0.5007, 0.5469], ["Ga", 0.499, 0.8333, 0.5464], ["Ga", 0.4987, 0.3331, 0.5473], ["Ga", 0.6657, 0.6664, 0.5457], ["Ga", 0.8337, 0.0002, 0.5459], ["Ga", 0.6667, 0.1677, 0.5467], ["Ga", 0.832, 0.4986, 0.5466], ["Ga", 0.9981, 0.8342, 0.5452], ["Ga", 0.0007, 0.3338, 0.5468], ["N", 0.0, 0.5, 0.5325], ["N", 0.1667, 0.8333, 0.5325], ["N", 0.0, 0.0, 0.5325], ["N", 0.1667, 0.3333, 0.5325], ["N", 0.3333, 0.6667, 0.5325], ["N", 0.3333, 0.1667, 0.5325], ["N", 0.5, 0.5, 0.5325], ["N", 0.6667, 0.8333, 0.5325], ["N", 0.5, 0.0, 0.5325], ["N", 0.6667, 0.3333, 0.5325], ["N", 0.8333, 0.6667, 0.5325], ["N", 0.8333, 0.1667, 0.5325], ["Ga", 0.0, 0.5, 0.4905], ["Ga", 0.1667, 0.8333, 0.4905], ["Ga", 0.0, 0.0, 0.4905], ["Ga", 0.1667, 0.3333, 0.4905], ["Ga", 0.3333, 0.6667, 0.4905], ["Ga", 0.3333, 0.1667, 0.4905], ["Ga", 0.5, 0.5, 0.4905], ["Ga", 0.6667, 0.8333, 0.4905], ["Ga", 0.5, 0.0, 0.4905], ["Ga", 0.6667, 0.3333, 0.4905], ["Ga", 0.8333, 0.6667, 0.4905], ["Ga", 0.8333, 0.1667, 0.4905], ["N", 0.1667, 0.6667, 0.4768], ["N", 0.3333, 1.0, 0.4768], ["N", 0.1667, 0.1667, 0.4768], ["N", 0.3333, 0.5, 0.4768], ["N", 0.5, 0.8333, 0.4768], ["N", 0.5, 0.3333, 0.4768], ["N", 0.6667, 0.6667, 0.4768], ["N", 0.8333, 1.0, 0.4768], ["N", 0.6667, 0.1667, 0.4768], ["N", 0.8333, 0.5, 0.4768], ["N", 0.0, 0.8333, 0.4768], ["N", 1.0, 0.3333, 0.4768], ["Ga", 0.1667, 0.6667, 0.4348], ["Ga", 0.3333, 1.0, 0.4348], ["Ga", 0.1667, 0.1667, 0.4348], ["Ga", 0.3333, 0.5, 0.4348], ["Ga", 0.5, 0.8333, 0.4348], ["Ga", 0.5, 0.3333, 0.4348], ["Ga", 0.6667, 0.6667, 0.4348], ["Ga", 0.8333, 1.0, 0.4348], ["Ga", 0.6667, 0.1667, 0.4348], ["Ga", 0.8333, 0.5, 0.4348], ["Ga", 0.0, 0.8333, 0.4348], ["Ga", 1.0, 0.3333, 0.4348], ["N", 0.0, 0.5, 0.4211], ["N", 0.1667, 0.8333, 0.4211], ["N", 0.0, 0.0, 0.4211], ["N", 0.1667, 0.3333, 0.4211], ["N", 0.3333, 0.6667, 0.4211], ["N", 0.3333, 0.1667, 0.4211], ["N", 0.5, 0.5, 0.4211], ["N", 0.6667, 0.8333, 0.4211], ["N", 0.5, 0.0, 0.4211], ["N", 0.6667, 0.3333, 0.4211], ["N", 0.8333, 0.6667, 0.4211], ["N", 0.8333, 0.1667, 0.4211], ["Ga", 0.0, 0.5, 0.3791], ["Ga", 0.1667, 0.8333, 0.3791], ["Ga", 0.0, 0.0, 0.3791], ["Ga", 0.1667, 0.3333, 0.3791], ["Ga", 0.3333, 0.6667, 0.3791], ["Ga", 0.3333, 0.1667, 0.3791], ["Ga", 0.5, 0.5, 0.3791], ["Ga", 0.6667, 0.8333, 0.3791], ["Ga", 0.5, 0.0, 0.3791], ["Ga", 0.6667, 0.3333, 0.3791], ["Ga", 0.8333, 0.6667, 0.3791], ["Ga", 0.8333, 0.1667, 0.3791], ["N", 0.1667, 0.6667, 0.3653], ["N", 0.3333, 1.0, 0.3653], ["N", 0.1667, 0.1667, 0.3653], ["N", 0.3333, 0.5, 0.3653], ["N", 0.5, 0.8333, 0.3653], ["N", 0.5, 0.3333, 0.3653], ["N", 0.6667, 0.6667, 0.3653], ["N", 0.8333, 1.0, 0.3653], ["N", 0.6667, 0.1667, 0.3653], ["N", 0.8333, 0.5, 0.3653], ["N", 0.0, 0.8333, 0.3653], ["N", 1.0, 0.3333, 0.3653], ["H", 0.3333, 1.0, 0.3434], ["H", 0.1667, 0.1667, 0.3434], ["H", 0.3333, 0.5, 0.3434], ["H", 0.5, 0.8333, 0.3434], ["H", 0.6667, 0.6667, 0.3434], ["H", 0.6667, 0.1667, 0.3434], ["H", 0.8333, 0.5, 0.3434], ["H", 0.0, 0.8333, 0.3434], ["H", 1.0, 0.3333, 0.3434], ["Ga", 0.0007, 0.4988, 0.9999], ["Ga", 0.1665, 0.8324, 0.0006], ["Ga", 0.0007, 0.9994, 0.001], ["Ga", 0.1708, 0.3334, 0.0002], ["Ga", 0.3312, 0.6639, 0.0017], ["Ga", 0.339, 0.1677, 0.0004], ["Ga", 0.5, 0.5026, 0.0009], ["Ga", 0.6715, 0.836, 0.9999], ["Ga", 0.5006, 0.9983, 0.0012], ["Ga", 0.6673, 0.3353, 0.0006], ["Ga", 0.8308, 0.6675, 0.9983], ["Ga", 0.8331, 0.1685, 0.998], ["N", 0.1648, 0.6656, 0.0142], ["N", 0.3341, 0.9997, 0.0143], ["N", 0.1707, 0.1651, 0.0135], ["N", 0.3347, 0.5009, 0.0152], ["N", 0.5013, 0.8325, 0.0134], ["N", 0.5002, 0.3351, 0.014], ["N", 0.6674, 0.6681, 0.0141], ["N", 0.837, 0.0058, 0.0138], ["N", 0.6672, 0.1679, 0.0138], ["N", 0.8337, 0.5016, 0.0128], ["N", 0.998, 0.8298, 0.0136], ["N", 0.0013, 0.332, 0.0129], ["Ga", 0.1662, 0.6664, 0.0558], ["Ga", 0.3334, 0.0001, 0.0559], ["Ga", 0.1674, 0.1666, 0.0555], ["Ga", 0.3336, 0.5, 0.0563], ["Ga", 0.5007, 0.8332, 0.0556], ["Ga", 0.4999, 0.3335, 0.0559], ["Ga", 0.6672, 0.6671, 0.0556], ["Ga", 0.8339, 0.0014, 0.0555], ["Ga", 0.6675, 0.167, 0.0555], ["Ga", 0.8336, 0.5008, 0.0552], ["Ga", 0.9993, 0.8323, 0.0554], ["Ga", 0.9999, 0.3327, 0.0551], ["N", 0.0, 0.5, 0.0695], ["N", 0.1667, 0.8333, 0.0695], ["N", 0.0, 0.0, 0.0695], ["N", 0.1667, 0.3333, 0.0695], ["N", 0.3333, 0.6667, 0.0695], ["N", 0.3333, 0.1667, 0.0695], ["N", 0.5, 0.5, 0.0695], ["N", 0.6667, 0.8333, 0.0695], ["N", 0.5, 0.0, 0.0695], ["N", 0.6667, 0.3333, 0.0695], ["N", 0.8333, 0.6667, 0.0695], ["N", 0.8333, 0.1667, 0.0695], ["Ga", 0.0, 0.5, 0.1114], ["Ga", 0.1667, 0.8333, 0.1114], ["Ga", 0.0, 0.0, 0.1114], ["Ga", 0.1667, 0.3333, 0.1114], ["Ga", 0.3333, 0.6667, 0.1114], ["Ga", 0.3333, 0.1667, 0.1114], ["Ga", 0.5, 0.5, 0.1114], ["Ga", 0.6667, 0.8333, 0.1114], ["Ga", 0.5, 0.0, 0.1114], ["Ga", 0.6667, 0.3333, 0.1114], ["Ga", 0.8333, 0.6667, 0.1114], ["Ga", 0.8333, 0.1667, 0.1114], ["N", 0.1667, 0.6667, 0.1252], ["N", 0.3333, 1.0, 0.1252], ["N", 0.1667, 0.1667, 0.1252], ["N", 0.3333, 0.5, 0.1252], ["N", 0.5, 0.8333, 0.1252], ["N", 0.5, 0.3333, 0.1252], ["N", 0.6667, 0.6667, 0.1252], ["N", 0.8333, 1.0, 0.1252], ["N", 0.6667, 0.1667, 0.1252], ["N", 0.8333, 0.5, 0.1252], ["N", 0.0, 0.8333, 0.1252], ["N", 1.0, 0.3333, 0.1252], ["Ga", 0.1667, 0.6667, 0.1672], ["Ga", 0.3333, 1.0, 0.1672], ["Ga", 0.1667, 0.1667, 0.1672], ["Ga", 0.3333, 0.5, 0.1672], ["Ga", 0.5, 0.8333, 0.1672], ["Ga", 0.5, 0.3333, 0.1672], ["Ga", 0.6667, 0.6667, 0.1672], ["Ga", 0.8333, 1.0, 0.1672], ["Ga", 0.6667, 0.1667, 0.1672], ["Ga", 0.8333, 0.5, 0.1672], ["Ga", 0.0, 0.8333, 0.1672], ["Ga", 1.0, 0.3333, 0.1672], ["N", 0.0, 0.5, 0.1809], ["N", 0.1667, 0.8333, 0.1809], ["N", 0.0, 0.0, 0.1809], ["N", 0.1667, 0.3333, 0.1809], ["N", 0.3333, 0.6667, 0.1809], ["N", 0.3333, 0.1667, 0.1809], ["N", 0.5, 0.5, 0.1809], ["N", 0.6667, 0.8333, 0.1809], ["N", 0.5, 0.0, 0.1809], ["N", 0.6667, 0.3333, 0.1809], ["N", 0.8333, 0.6667, 0.1809], ["N", 0.8333, 0.1667, 0.1809], ["Ga", 0.0, 0.5, 0.2229], ["Ga", 0.1667, 0.8333, 0.2229], ["Ga", 0.0, 0.0, 0.2229], ["Ga", 0.1667, 0.3333, 0.2229], ["Ga", 0.3333, 0.6667, 0.2229], ["Ga", 0.3333, 0.1667, 0.2229], ["Ga", 0.5, 0.5, 0.2229], ["Ga", 0.6667, 0.8333, 0.2229], ["Ga", 0.5, 0.0, 0.2229], ["Ga", 0.6667, 0.3333, 0.2229], ["Ga", 0.8333, 0.6667, 0.2229], ["Ga", 0.8333, 0.1667, 0.2229], ["N", 0.1667, 0.6667, 0.2366], ["N", 0.3333, 1.0, 0.2366], ["N", 0.1667, 0.1667, 0.2366], ["N", 0.3333, 0.5, 0.2366], ["N", 0.5, 0.8333, 0.2366], ["N", 0.5, 0.3333, 0.2366], ["N", 0.6667, 0.6667, 0.2366], ["N", 0.8333, 1.0, 0.2366], ["N", 0.6667, 0.1667, 0.2366], ["N", 0.8333, 0.5, 0.2366], ["N", 0.0, 0.8333, 0.2366], ["N", 1.0, 0.3333, 0.2366], ["H", 0.3333, 1.0, 0.2585], ["H", 0.1667, 0.1667, 0.2585], ["H", 0.3333, 0.5, 0.2585], ["H", 0.5, 0.8333, 0.2585], ["H", 0.6667, 0.6667, 0.2585], ["H", 0.6667, 0.1667, 0.2585], ["H", 0.8333, 0.5, 0.2585], ["H", 0.0, 0.8333, 0.2585], ["H", 1.0, 0.3333, 0.2585], ["O", 0.518, 0.0173, 0.6413], ["O", 0.8313, 0.1284, 0.6942], ["O", 0.8417, 0.1485, 0.6407], ["Zr", 0.4777, 0.1784, 0.6705], ["O", 0.8708, 0.2743, 0.8962], ["O", 0.9362, 0.0942, 0.9172], ["Zr", 0.705, 0.7065, 0.6651], ["Zr", 0.6567, 0.5308, 0.932], ["O", 0.273, 0.0116, 0.7001], ["Zr", 0.6673, 0.0036, 0.6644], ["O", 0.8162, 0.5675, 0.7167], ["O", 0.8042, 0.6635, 0.9586], ["Zr", 0.1802, 0.0184, 0.9357], ["Si", 0.4948, 0.7474, 0.7124], ["O", 0.5058, 0.5129, 0.9611], ["O", 0.4346, 0.8525, 0.7191], ["O", 0.6478, 0.4721, 0.8646], ["Zr", 0.8435, 0.8816, 0.932], ["O", 0.4961, 0.9602, 0.8106], ["Zr", 0.4988, 0.8959, 0.7684], ["O", 0.6152, 0.3127, 0.7112], ["O", 0.1287, 0.3974, 0.7601], ["O", 0.1682, 0.59, 0.7244], ["Si", 0.0825, 0.2172, 0.9029], ["O", 0.9166, 0.6718, 0.8657], ["Zr", 0.1205, 0.8236, 0.8801], ["O", 0.1208, 0.6589, 0.9083], ["O", 0.7127, 0.8632, 0.9621], ["O", 0.0098, 0.0195, 0.6425], ["O", 0.5192, 0.8568, 0.8568], ["O", 0.8991, 0.9709, 0.8214], ["Zr", 0.5586, 0.7221, 0.8871], ["O", 0.5017, 0.5437, 0.6416], ["Si", 0.0897, 0.4227, 0.7279], ["O", 0.1303, 0.455, 0.8357], ["O", 0.5822, 0.161, 0.9169], ["O", 0.302, 0.3083, 0.7547], ["O", 0.3743, 0.2871, 0.6889], ["O", 0.3005, 0.1035, 0.6435], ["O", 0.1376, 0.745, 0.681], ["O", 0.8145, 0.6744, 0.6384], ["O", 0.4805, 0.5146, 0.9073], ["O", 0.3194, 0.6541, 0.962], ["O", 0.8606, 0.4254, 0.8543], ["O", 0.2704, 0.8472, 0.8518], ["Zr", 0.3333, 0.4996, 0.9364], ["Zr", 0.7296, 0.2062, 0.7209], ["Si", 0.2201, 0.3468, 0.7781], ["O", 0.5904, 0.4938, 0.7476], ["O", 0.1185, 0.2277, 0.8002], ["O", 0.5047, 0.0139, 0.9609], ["Zr", 0.8788, 0.7895, 0.8338], ["O", 0.6357, 0.8332, 0.6931], ["Si", 0.6468, 0.4717, 0.7174], ["O", 0.3731, 0.1535, 0.9584], ["O", 0.2166, 0.3479, 0.9629], ["O", 0.0197, 0.876, 0.9122], ["O", 0.3888, 0.6096, 0.6951], ["O", 0.3508, 0.2772, 0.8382], ["O", 0.1373, 0.3454, 0.7026], ["O", 0.9226, 0.359, 0.7274], ["Zr", 0.2259, 0.7855, 0.7206], ["Zr", 0.5073, 0.4646, 0.8372], ["O", 0.6074, 0.3063, 0.6427], ["O", 0.6361, 0.8431, 0.79], ["Zr", 0.7397, 0.1086, 0.9212], ["O", 0.019, 0.9873, 0.9618], ["O", 0.9073, 0.8051, 0.69], ["O", 0.9558, 0.7556, 0.7987], ["O", 0.5825, 0.0914, 0.6908], ["Si", 0.1461, 0.6851, 0.6495], ["O", 0.3354, 0.4787, 0.7994], ["Zr", 0.1497, 0.1265, 0.8319], ["O", 0.0636, 0.9334, 0.8549], ["Zr", 0.7007, 0.9418, 0.828], ["O", 0.0161, 0.5354, 0.6407], ["O", 0.8139, 0.1819, 0.9589], ["O", 0.5935, 0.5396, 0.6923], ["O", 0.2918, 0.6913, 0.641], ["O", 0.2841, 0.9404, 0.9094], ["O", 0.1922, 0.8472, 0.9613], ["Si", 0.3971, 0.8476, 0.8353], ["O", 0.0467, 0.7735, 0.7357], ["O", 0.4061, 0.5658, 0.8512], ["O", 0.2922, 0.8611, 0.7635], ["O", 0.1185, 0.0251, 0.7512], ["O", 0.2039, 0.1837, 0.9121], ["Zr", 0.2969, 0.7894, 0.9327], ["O", 0.1305, 0.3841, 0.9122], ["Zr", 0.0095, 0.1875, 0.6693], ["Zr", 0.2307, 0.1633, 0.7232], ["O", 0.7246, 0.7052, 0.9081], ["O", 0.3886, 0.6949, 0.9103], ["O", 0.1356, 0.8174, 0.6345], ["O", 0.3299, 0.7023, 0.8159], ["O", 0.6357, 0.3227, 0.9606], ["Zr", 0.1178, 0.9432, 0.668], ["O", 0.6515, 0.5919, 0.8079], ["O", 0.8125, 0.775, 0.7446], ["O", 0.5135, 0.7184, 0.746], ["O", 0.0626, 0.2088, 0.8678], ["O", 0.7963, 0.147, 0.8335], ["Zr", 0.6477, 0.671, 0.7692], ["O", 0.6982, 0.776, 0.852], ["O", 0.6744, 0.8451, 0.6397], ["O", 0.2178, 0.0302, 0.8071], ["O", 0.6396, 0.0771, 0.7535], ["O", 0.8083, 0.4869, 0.9079], ["O", 0.1817, 0.3378, 0.6447], ["Si", 0.8978, 0.7353, 0.7218], ["Zr", 0.9828, 0.4603, 0.9209], ["Zr", 0.36, 0.447, 0.673], ["O", 0.0805, 0.0846, 0.6927], ["Si", 0.8037, 0.5077, 0.8727], ["O", 0.9954, 0.4931, 0.9605], ["Zr", 0.9454, 0.3039, 0.8526], ["Si", 0.2893, 0.547, 0.8264], ["O", 0.6796, 0.9127, 0.9072], ["Zr", 0.128, 0.8914, 0.7777], ["Si", 0.524, 0.1643, 0.9483]]}, "structure_after_r2scan": {"lattice_angstrom": [[9.567, 5.524, 0.0], [-9.567, 5.524, 0.0], [0.0, 0.0, 46.612]], "sites_fractional": [["Ga", 0.9957, 0.4973, 0.6017], ["Ga", 0.1618, 0.8313, 0.596], ["Ga", 0.9956, 0.998, 0.6025], ["Ga", 0.1669, 0.3318, 0.604], ["Ga", 0.3271, 0.6678, 0.6024], ["Ga", 0.3256, 0.1555, 0.6045], ["Ga", 0.497, 0.5013, 0.6024], ["Ga", 0.6651, 0.8299, 0.5999], ["Ga", 0.4984, 0.9979, 0.602], ["Ga", 0.6576, 0.3284, 0.6048], ["Ga", 0.8301, 0.6627, 0.5997], ["Ga", 0.8309, 0.1627, 0.6016], ["N", 0.1613, 0.6623, 0.5859], ["N", 0.3337, 0.9986, 0.5873], ["N", 0.1652, 0.1649, 0.5894], ["N", 0.3288, 0.5002, 0.5894], ["N", 0.4968, 0.8305, 0.5883], ["N", 0.4909, 0.329, 0.5901], ["N", 0.6616, 0.6625, 0.5869], ["N", 0.8317, 0.9977, 0.5874], ["N", 0.6659, 0.1671, 0.5888], ["N", 0.826, 0.4917, 0.5887], ["N", 0.9936, 0.8334, 0.5867], ["N", 0.9997, 0.3307, 0.5895], ["Ga", 0.1663, 0.6652, 0.5452], ["Ga", 0.3349, 0.0015, 0.5458], ["Ga", 0.1671, 0.1667, 0.5471], ["Ga", 0.3326, 0.5, 0.547], ["Ga", 0.4991, 0.833, 0.5464], ["Ga", 0.4987, 0.3326, 0.5475], ["Ga", 0.6655, 0.6659, 0.5457], ["Ga", 0.8337, 0.9999, 0.546], ["Ga", 0.6669, 0.1675, 0.5469], ["Ga", 0.8319, 0.4979, 0.5467], ["Ga", 0.9981, 0.8339, 0.5454], ["Ga", 0.0006, 0.333, 0.547], ["N", 0.0, 0.5, 0.5325], ["N", 0.1667, 0.8333, 0.5325], ["N", 0.0, 0.0, 0.5325], ["N", 0.1667, 0.3333, 0.5325], ["N", 0.3333, 0.6667, 0.5325], ["N", 0.3333, 0.1667, 0.5325], ["N", 0.5, 0.5, 0.5325], ["N", 0.6667, 0.8333, 0.5325], ["N", 0.5, 0.0, 0.5325], ["N", 0.6667, 0.3333, 0.5325], ["N", 0.8333, 0.6667, 0.5325], ["N", 0.8333, 0.1667, 0.5325], ["Ga", 0.0, 0.5, 0.4905], ["Ga", 0.1667, 0.8333, 0.4905], ["Ga", 0.0, 0.0, 0.4905], ["Ga", 0.1667, 0.3333, 0.4905], ["Ga", 0.3333, 0.6667, 0.4905], ["Ga", 0.3333, 0.1667, 0.4905], ["Ga", 0.5, 0.5, 0.4905], ["Ga", 0.6667, 0.8333, 0.4905], ["Ga", 0.5, 0.0, 0.4905], ["Ga", 0.6667, 0.3333, 0.4905], ["Ga", 0.8333, 0.6667, 0.4905], ["Ga", 0.8333, 0.1667, 0.4905], ["N", 0.1667, 0.6667, 0.4768], ["N", 0.3333, 1.0, 0.4768], ["N", 0.1667, 0.1667, 0.4768], ["N", 0.3333, 0.5, 0.4768], ["N", 0.5, 0.8333, 0.4768], ["N", 0.5, 0.3333, 0.4768], ["N", 0.6667, 0.6667, 0.4768], ["N", 0.8333, 1.0, 0.4768], ["N", 0.6667, 0.1667, 0.4768], ["N", 0.8333, 0.5, 0.4768], ["N", 0.0, 0.8333, 0.4768], ["N", 1.0, 0.3333, 0.4768], ["Ga", 0.1667, 0.6667, 0.4348], ["Ga", 0.3333, 1.0, 0.4348], ["Ga", 0.1667, 0.1667, 0.4348], ["Ga", 0.3333, 0.5, 0.4348], ["Ga", 0.5, 0.8333, 0.4348], ["Ga", 0.5, 0.3333, 0.4348], ["Ga", 0.6667, 0.6667, 0.4348], ["Ga", 0.8333, 1.0, 0.4348], ["Ga", 0.6667, 0.1667, 0.4348], ["Ga", 0.8333, 0.5, 0.4348], ["Ga", 0.0, 0.8333, 0.4348], ["Ga", 1.0, 0.3333, 0.4348], ["N", 0.0, 0.5, 0.4211], ["N", 0.1667, 0.8333, 0.4211], ["N", 0.0, 0.0, 0.4211], ["N", 0.1667, 0.3333, 0.4211], ["N", 0.3333, 0.6667, 0.4211], ["N", 0.3333, 0.1667, 0.4211], ["N", 0.5, 0.5, 0.4211], ["N", 0.6667, 0.8333, 0.4211], ["N", 0.5, 0.0, 0.4211], ["N", 0.6667, 0.3333, 0.4211], ["N", 0.8333, 0.6667, 0.4211], ["N", 0.8333, 0.1667, 0.4211], ["Ga", 0.0, 0.5, 0.3791], ["Ga", 0.1667, 0.8333, 0.3791], ["Ga", 0.0, 0.0, 0.3791], ["Ga", 0.1667, 0.3333, 0.3791], ["Ga", 0.3333, 0.6667, 0.3791], ["Ga", 0.3333, 0.1667, 0.3791], ["Ga", 0.5, 0.5, 0.3791], ["Ga", 0.6667, 0.8333, 0.3791], ["Ga", 0.5, 0.0, 0.3791], ["Ga", 0.6667, 0.3333, 0.3791], ["Ga", 0.8333, 0.6667, 0.3791], ["Ga", 0.8333, 0.1667, 0.3791], ["N", 0.1667, 0.6667, 0.3653], ["N", 0.3333, 1.0, 0.3653], ["N", 0.1667, 0.1667, 0.3653], ["N", 0.3333, 0.5, 0.3653], ["N", 0.5, 0.8333, 0.3653], ["N", 0.5, 0.3333, 0.3653], ["N", 0.6667, 0.6667, 0.3653], ["N", 0.8333, 1.0, 0.3653], ["N", 0.6667, 0.1667, 0.3653], ["N", 0.8333, 0.5, 0.3653], ["N", 0.0, 0.8333, 0.3653], ["N", 1.0, 0.3333, 0.3653], ["H", 0.3333, 1.0, 0.3434], ["H", 0.1667, 0.1667, 0.3434], ["H", 0.3333, 0.5, 0.3434], ["H", 0.5, 0.8333, 0.3434], ["H", 0.6667, 0.6667, 0.3434], ["H", 0.6667, 0.1667, 0.3434], ["H", 0.8333, 0.5, 0.3434], ["H", 0.0, 0.8333, 0.3434], ["H", 1.0, 0.3333, 0.3434], ["Ga", 0.0091, 0.5058, 0.9987], ["Ga", 0.1699, 0.834, 0.0017], ["Ga", 0.0053, 0.0004, 0.0007], ["Ga", 0.1723, 0.3328, 0.0014], ["Ga", 0.3348, 0.6639, 0.0016], ["Ga", 0.3395, 0.1685, 0.9998], ["Ga", 0.501, 0.5044, 0.0012], ["Ga", 0.6746, 0.8451, 0.9983], ["Ga", 0.5063, 0.0028, 0.0024], ["Ga", 0.6684, 0.3368, 0.0006], ["Ga", 0.8321, 0.6691, 0.9986], ["Ga", 0.8399, 0.1796, 0.9967], ["N", 0.1705, 0.6685, 0.0147], ["N", 0.3382, 0.0027, 0.0144], ["N", 0.1725, 0.1639, 0.0141], ["N", 0.3363, 0.5008, 0.0157], ["N", 0.5039, 0.8345, 0.0132], ["N", 0.5017, 0.3362, 0.0139], ["N", 0.6692, 0.6745, 0.0133], ["N", 0.8422, 0.0122, 0.0127], ["N", 0.6739, 0.1736, 0.0142], ["N", 0.8376, 0.5035, 0.0118], ["N", 0.9998, 0.83, 0.0141], ["N", 0.0058, 0.3384, 0.013], ["Ga", 0.1667, 0.6664, 0.056], ["Ga", 0.3338, 0.0006, 0.056], ["Ga", 0.1676, 0.166, 0.0558], ["Ga", 0.3337, 0.5, 0.0565], ["Ga", 0.5009, 0.833, 0.0555], ["Ga", 0.4997, 0.3334, 0.0558], ["Ga", 0.6673, 0.6684, 0.0552], ["Ga", 0.8347, 0.0025, 0.0548], ["Ga", 0.6689, 0.1682, 0.0557], ["Ga", 0.8345, 0.5011, 0.0549], ["Ga", 0.9993, 0.8323, 0.0557], ["Ga", 0.0, 0.3336, 0.055], ["N", 0.0, 0.5, 0.0695], ["N", 0.1667, 0.8333, 0.0695], ["N", 0.0, 0.0, 0.0695], ["N", 0.1667, 0.3333, 0.0695], ["N", 0.3333, 0.6667, 0.0695], ["N", 0.3333, 0.1667, 0.0695], ["N", 0.5, 0.5, 0.0695], ["N", 0.6667, 0.8333, 0.0695], ["N", 0.5, 0.0, 0.0695], ["N", 0.6667, 0.3333, 0.0695], ["N", 0.8333, 0.6667, 0.0695], ["N", 0.8333, 0.1667, 0.0695], ["Ga", 0.0, 0.5, 0.1114], ["Ga", 0.1667, 0.8333, 0.1114], ["Ga", 0.0, 0.0, 0.1114], ["Ga", 0.1667, 0.3333, 0.1114], ["Ga", 0.3333, 0.6667, 0.1114], ["Ga", 0.3333, 0.1667, 0.1114], ["Ga", 0.5, 0.5, 0.1114], ["Ga", 0.6667, 0.8333, 0.1114], ["Ga", 0.5, 0.0, 0.1114], ["Ga", 0.6667, 0.3333, 0.1114], ["Ga", 0.8333, 0.6667, 0.1114], ["Ga", 0.8333, 0.1667, 0.1114], ["N", 0.1667, 0.6667, 0.1252], ["N", 0.3333, 1.0, 0.1252], ["N", 0.1667, 0.1667, 0.1252], ["N", 0.3333, 0.5, 0.1252], ["N", 0.5, 0.8333, 0.1252], ["N", 0.5, 0.3333, 0.1252], ["N", 0.6667, 0.6667, 0.1252], ["N", 0.8333, 1.0, 0.1252], ["N", 0.6667, 0.1667, 0.1252], ["N", 0.8333, 0.5, 0.1252], ["N", 0.0, 0.8333, 0.1252], ["N", 1.0, 0.3333, 0.1252], ["Ga", 0.1667, 0.6667, 0.1672], ["Ga", 0.3333, 1.0, 0.1672], ["Ga", 0.1667, 0.1667, 0.1672], ["Ga", 0.3333, 0.5, 0.1672], ["Ga", 0.5, 0.8333, 0.1672], ["Ga", 0.5, 0.3333, 0.1672], ["Ga", 0.6667, 0.6667, 0.1672], ["Ga", 0.8333, 1.0, 0.1672], ["Ga", 0.6667, 0.1667, 0.1672], ["Ga", 0.8333, 0.5, 0.1672], ["Ga", 0.0, 0.8333, 0.1672], ["Ga", 1.0, 0.3333, 0.1672], ["N", 0.0, 0.5, 0.1809], ["N", 0.1667, 0.8333, 0.1809], ["N", 0.0, 0.0, 0.1809], ["N", 0.1667, 0.3333, 0.1809], ["N", 0.3333, 0.6667, 0.1809], ["N", 0.3333, 0.1667, 0.1809], ["N", 0.5, 0.5, 0.1809], ["N", 0.6667, 0.8333, 0.1809], ["N", 0.5, 0.0, 0.1809], ["N", 0.6667, 0.3333, 0.1809], ["N", 0.8333, 0.6667, 0.1809], ["N", 0.8333, 0.1667, 0.1809], ["Ga", 0.0, 0.5, 0.2229], ["Ga", 0.1667, 0.8333, 0.2229], ["Ga", 0.0, 0.0, 0.2229], ["Ga", 0.1667, 0.3333, 0.2229], ["Ga", 0.3333, 0.6667, 0.2229], ["Ga", 0.3333, 0.1667, 0.2229], ["Ga", 0.5, 0.5, 0.2229], ["Ga", 0.6667, 0.8333, 0.2229], ["Ga", 0.5, 0.0, 0.2229], ["Ga", 0.6667, 0.3333, 0.2229], ["Ga", 0.8333, 0.6667, 0.2229], ["Ga", 0.8333, 0.1667, 0.2229], ["N", 0.1667, 0.6667, 0.2366], ["N", 0.3333, 1.0, 0.2366], ["N", 0.1667, 0.1667, 0.2366], ["N", 0.3333, 0.5, 0.2366], ["N", 0.5, 0.8333, 0.2366], ["N", 0.5, 0.3333, 0.2366], ["N", 0.6667, 0.6667, 0.2366], ["N", 0.8333, 1.0, 0.2366], ["N", 0.6667, 0.1667, 0.2366], ["N", 0.8333, 0.5, 0.2366], ["N", 0.0, 0.8333, 0.2366], ["N", 1.0, 0.3333, 0.2366], ["H", 0.3333, 1.0, 0.2585], ["H", 0.1667, 0.1667, 0.2585], ["H", 0.3333, 0.5, 0.2585], ["H", 0.5, 0.8333, 0.2585], ["H", 0.6667, 0.6667, 0.2585], ["H", 0.6667, 0.1667, 0.2585], ["H", 0.8333, 0.5, 0.2585], ["H", 0.0, 0.8333, 0.2585], ["H", 1.0, 0.3333, 0.2585], ["O", 0.5169, 0.0078, 0.6412], ["O", 0.8226, 0.1068, 0.6945], ["O", 0.837, 0.1368, 0.641], ["Zr", 0.4771, 0.1647, 0.6706], ["O", 0.8319, 0.2234, 0.8986], ["O", 0.9073, 0.0569, 0.9196], ["Zr", 0.6958, 0.6863, 0.6646], ["Zr", 0.6365, 0.5161, 0.9319], ["O", 0.271, 0.9963, 0.7004], ["Zr", 0.6615, 0.9866, 0.6646], ["O", 0.813, 0.5487, 0.7131], ["O", 0.7936, 0.6652, 0.9592], ["Zr", 0.1773, 0.987, 0.9345], ["Si", 0.4934, 0.7239, 0.7138], ["O", 0.4942, 0.5028, 0.9617], ["O", 0.4279, 0.8245, 0.7216], ["O", 0.6138, 0.4299, 0.8655], ["Zr", 0.8418, 0.8553, 0.9347], ["O", 0.4671, 0.9197, 0.8107], ["Zr", 0.4874, 0.8663, 0.7684], ["O", 0.608, 0.2938, 0.7117], ["O", 0.1196, 0.368, 0.7599], ["O", 0.1548, 0.5663, 0.7257], ["Si", 0.0543, 0.1802, 0.905], ["O", 0.8752, 0.635, 0.8656], ["Zr", 0.0852, 0.775, 0.8792], ["O", 0.0587, 0.5929, 0.905], ["O", 0.7125, 0.8983, 0.96], ["O", 0.0081, 0.0089, 0.6425], ["O", 0.4779, 0.8158, 0.8568], ["O", 0.8706, 0.9482, 0.8266], ["Zr", 0.5208, 0.6955, 0.8876], ["O", 0.4958, 0.5303, 0.6422], ["Si", 0.0781, 0.3987, 0.7285], ["O", 0.0997, 0.4111, 0.8369], ["O", 0.5699, 0.1467, 0.9171], ["O", 0.2965, 0.2814, 0.756], ["O", 0.3687, 0.2702, 0.6895], ["O", 0.3001, 0.0943, 0.6435], ["O", 0.1404, 0.7332, 0.6812], ["O", 0.803, 0.6529, 0.6379], ["O", 0.4612, 0.4849, 0.9082], ["O", 0.3164, 0.6323, 0.9627], ["O", 0.8363, 0.3919, 0.8577], ["O", 0.2303, 0.8043, 0.8495], ["Zr", 0.3116, 0.4678, 0.9364], ["Zr", 0.7178, 0.1813, 0.7222], ["Si", 0.2042, 0.3114, 0.7787], ["O", 0.6055, 0.4835, 0.7493], ["O", 0.0962, 0.1861, 0.7989], ["O", 0.5424, 0.0384, 0.9635], ["Zr", 0.8385, 0.7573, 0.8347], ["O", 0.626, 0.8117, 0.6926], ["Si", 0.6446, 0.4555, 0.7176], ["O", 0.3687, 0.1392, 0.9583], ["O", 0.2036, 0.3215, 0.9642], ["O", 0.0024, 0.8494, 0.9127], ["O", 0.38, 0.5866, 0.6972], ["O", 0.3173, 0.2383, 0.8393], ["O", 0.1259, 0.3287, 0.7021], ["O", 0.9104, 0.3333, 0.7287], ["Zr", 0.2193, 0.7629, 0.7216], ["Zr", 0.4766, 0.4267, 0.8375], ["O", 0.6066, 0.2962, 0.6432], ["O", 0.6273, 0.8212, 0.7917], ["Zr", 0.702, 0.059, 0.9273], ["O", 0.0217, 0.9672, 0.9623], ["O", 0.9104, 0.7899, 0.6871], ["O", 0.8924, 0.7412, 0.7934], ["O", 0.5731, 0.0687, 0.6917], ["Si", 0.1466, 0.6752, 0.6496], ["O", 0.3098, 0.4376, 0.8017], ["Zr", 0.1162, 0.0875, 0.8329], ["O", 0.0309, 0.891, 0.8553], ["Zr", 0.6678, 0.9149, 0.8302], ["O", 0.0178, 0.5252, 0.6407], ["O", 0.8392, 0.2282, 0.9573], ["O", 0.5849, 0.5211, 0.6932], ["O", 0.2935, 0.6849, 0.6409], ["O", 0.2454, 0.8738, 0.9096], ["O", 0.1897, 0.8348, 0.9626], ["Si", 0.3601, 0.8054, 0.8342], ["O", 0.0358, 0.7489, 0.7347], ["O", 0.3764, 0.528, 0.8526], ["O", 0.2738, 0.8348, 0.7641], ["O", 0.1119, 0.0011, 0.751], ["O", 0.1801, 0.1516, 0.9136], ["Zr", 0.2123, 0.7, 0.9344], ["O", 0.0959, 0.3436, 0.9148], ["Zr", 0.0037, 0.172, 0.6699], ["Zr", 0.2295, 0.1414, 0.7236], ["O", 0.6988, 0.6944, 0.9103], ["O", 0.3361, 0.6404, 0.9101], ["O", 0.1316, 0.8055, 0.6347], ["O", 0.2956, 0.6581, 0.816], ["O", 0.6311, 0.3264, 0.9604], ["Zr", 0.117, 0.9318, 0.668], ["O", 0.6298, 0.5639, 0.8104], ["O", 0.8055, 0.7601, 0.7392], ["O", 0.5236, 0.7002, 0.7469], ["O", 0.0324, 0.1699, 0.8701], ["O", 0.7627, 0.1195, 0.8347], ["Zr", 0.6706, 0.6635, 0.7711], ["O", 0.665, 0.7457, 0.8537], ["O", 0.6738, 0.8324, 0.6396], ["O", 0.1784, 0.9825, 0.8085], ["O", 0.6266, 0.0504, 0.7546], ["O", 0.7734, 0.4549, 0.9097], ["O", 0.1776, 0.3242, 0.6449], ["Si", 0.8932, 0.7163, 0.7186], ["Zr", 0.9288, 0.3938, 0.925], ["Zr", 0.3534, 0.429, 0.6738], ["O", 0.0791, 0.0709, 0.6932], ["Si", 0.7708, 0.4709, 0.8743], ["O", 0.0332, 0.526, 0.9589], ["Zr", 0.9146, 0.2658, 0.8554], ["Si", 0.2588, 0.5053, 0.8277], ["O", 0.622, 0.8873, 0.9053], ["Zr", 0.0974, 0.858, 0.777], ["Si", 0.525, 0.1649, 0.9485]]}, "definitions": "The barrier for holes is the channel's valence edge less the insulator's, and that for electrons is the insulator's conduction edge less the channel's. By our own rule, the glass's valence edge passes over one filled level for every 20 anions, which in oxides usually puts it 0.2 to 0.7 eV under the highest, and with nitrogen can put it further. Its conduction edge passes over up to as many empty levels that are spread over fewer than ten atoms.", "run_times": ["r²SCAN and HSE06 on the channel's crystal (4 atoms): 11 s on 16 vCPUs (Intel Xeon).", "melt, quench and vibrations of the glass with PET-MAD, 6 runs (102 atoms): 1,764 to 1,959 s each on 4 vCPUs (AMD EPYC).", "r²SCAN relaxation of the glass in the DFT code, 6 runs (102 atoms): 129 to 312 s each on 16 vCPUs (AMD EPYC, Intel Xeon).", "levels of the glass in the DFT code, once with HSE06 and twice with dielectric-dependent PBE0, 6 runs (102 atoms): 191 to 314 s each on 16 vCPUs (AMD EPYC, Intel Xeon).", "melt and quench of the insulator on the channel with PET-MAD, 10 runs (288 atoms): 679 to 1,667 s each on 16 vCPUs (AMD EPYC, Intel Xeon).", "r²SCAN relaxation of the stack in the DFT code, 10 runs (378 atoms): 365 to 804 s each on 16 vCPUs (AMD EPYC, Intel Xeon)."]}